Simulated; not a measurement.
{"formula": "Ba2NbO3N", "space_group": "Cmcm", "property": "electric field gradients and quadrupole couplings", "method": {"name": "r²SCAN", "program": "dft", "known_error": "In our tests on 74 crystals, 83 quadrupole couplings of various elements lay typically 10% from the measured ones, and within 25% four times in five, though small ones can be far off."}, "notes": ["The gradients are for atoms at rest. Vzz is the tensor's principal value of largest size. A coupling is the size of eQVzz/h, for the isotope's tabulated quadrupole moment Q (Stone, IAEA, INDC(NDS)-0833, 2021). A site's number counts its element's sites in the structure's order."], "values": {"sites": {"Ba": {"Vzz_1e21_V_per_m2": -5.4, "asymmetry": 0.01, "isotope": "137Ba", "quadrupole_coupling_size_MHz": 30.8, "highest_NQR_line_MHz": 15.4}, "Nb": {"Vzz_1e21_V_per_m2": -1.17, "asymmetry": 0.63, "Vzz_axis": "along a (towards a neighbouring O)", "isotope": "93Nb", "quadrupole_coupling_size_MHz": 9.07, "highest_NQR_line_MHz": 1.46}, "O1": {"Vzz_1e21_V_per_m2": 2.0, "asymmetry": 0.35, "isotope": "17O", "quadrupole_coupling_size_MHz": 1.24, "highest_NQR_line_MHz": 0.363}, "O2": {"Vzz_1e21_V_per_m2": -0.76, "asymmetry": 0.08, "isotope": "17O", "quadrupole_coupling_size_MHz": 0.471, "highest_NQR_line_MHz": 0.141}, "N": {"Vzz_1e21_V_per_m2": -2.87, "asymmetry": 0.28, "isotope": "14N", "quadrupole_coupling_size_MHz": 1.42, "highest_NQR_line_MHz": 1.16}}}, "structure": {"cell": {"a": 13.376, "b": 5.87, "c": 5.829}, "sites": [["Ba", "8g", 0.1449, 0.2356, 0.25], ["Nb", "4c", 0, 0.7291, 0.25], ["O", "4a", 0, 0, 0], ["O", "8g", 0.151, 0.7602, 0.25], ["N", "4b", 0, 0.5, 0]], "relaxed_in": "r²SCAN", "starting_structure": "a calculated one from the Open Quantum Materials Database"}, "ground_state": {"method": "r²SCAN", "program": "dft", "energy_above_hull_meV_per_atom": 0, "magnetic_order": "none"}, "notes_on_the_results": {"notes": ["By Löwdin's projections, Nb's d orbitals hold 3.21 electrons, and dxy + dx²−y² − (dxz + dyz)/2 − dz² is +0.08, with z along the axis of Vzz. These counts move charge from anions to cations, so they compare only between sites with like neighbours, and to about 0.03 electron. A positive imbalance makes Vzz more positive, but uneven p orbitals, which aren't counted, often outweigh it.", "The remaining notes are on the crystal's structure and ground state.", "At its size, the gap in r²SCAN is typically 20 to 40% too narrow, by our tests, and can be under half the real one."]}, "run_times": {"this_property": ["r²SCAN single point with electric field gradients (14 atoms, 200 k-points): 17 s on 4 vCPUs (AMD EPYC).", "r²SCAN single point (14 atoms, 200 k-points): 24 s on 4 vCPUs (AMD EPYC).", "Together these used 2.7 vCPU-minutes."]}}